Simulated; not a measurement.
{"formula": "SrGa2Al2", "space_group": "I4/mmm", "property": "relaxed structure and formation energy", "method": {"name": "r²SCAN", "program": "dft", "known_error": "On alloys and other crystals with few anions or none in our tests, it missed measured formation enthalpies by 0.05 eV per atom and volumes by 1.5% on average. Its competing phases and elements may have used one too. Put on one zero, their energies agreed within 0.13 meV per atom in nine of ten, but about one magnetic run in fifty ended in another state."}, "notes": ["A learned potential took the relaxation's first steps, and DFT finished it. No distortion of lower symmetry was looked for, except any that an order of spins or orbitals brings, so the crystal may be unstable against one.", "The hull is built from a list of measured and predicted phases of these elements, in the same method. Most of those were relaxed by a learned potential and then loosely by DFT, which in a few left the potential's cell as it was.", "The states at the Fermi level are averaged over about 0.1 eV.", "The formation energy is relative to fcc Sr (ferromagnetic in r²SCAN, unlike the real metal; the moments lower that metal by about 8 meV per Sr atom), α-Ga and fcc Al.", "Our list of phases has no other structure of this formula, so none was compared.", "The relaxed crystal is itself among the listed phases, one from the Materials Project."], "structure": {"cell": {"a": 4.364, "c": 11.001}, "sites": [["Sr", "2a", 0, 0, 0], ["Ga", "4e", 0, 0, 0.3841], ["Al", "4d", 0, 0.5, 0.25]], "relaxed_in": "r²SCAN", "before_relaxation": {"source": "a calculated one from the Materials Project", "space_group": "I4/mmm", "cell": {"a": 4.36, "c": 11.006}, "sites": [["Sr", "2a", 0, 0, 0], ["Ga", "4e", 0, 0, 0.3841], ["Al", "4d", 0, 0.5, 0.25]]}}, "values": {"formation_energy_eV_per_atom": -0.434, "energy_above_hull_meV_per_atom": 0, "cohesive_energy_eV_per_atom": 3.37, "band_gap_eV": 0.0, "states_at_fermi_level_per_eV_per_atom": 0.27, "unenhanced_sommerfeld_coefficient_mJ_per_K2_per_mol_of_atoms": 0.64, "density_g_per_cm3": 4.46, "volume_Å3_per_atom": 20.95, "magnetic_order": "none", "dimensions_of_bonding": 3, "is_polar": false, "nearest_neighbours_Å": {"Ga–Ga": 2.55, "Ga–Al": 2.63, "Sr–Ga": 3.34}, "neighbours": {"Sr": "8 Ga at 3.34 Å and 8 Al at 3.51 Å", "Ga": "1 Ga at 2.55 Å, 4 Al at 2.63 Å and 4 Sr at 3.34 Å", "Al": "4 Ga at 2.63 Å, 4 Al at 3.09 Å and 4 Sr at 3.51 Å [distorted cuboctahedron]"}, "lowest_mixture_of_other_formulas": [{"formula": "Sr2Ga3Al5", "space_group": "Ibam", "share_of_atoms": 0.75, "formation_energy_eV_per_atom": -0.38, "structure_is_from": "Alexandria"}, {"formula": "Sr2Ga7Al", "space_group": "P-4m2", "share_of_atoms": 0.25, "formation_energy_eV_per_atom": -0.462, "structure_is_from": "Alexandria"}], "energy_above_that_mixture_meV_per_atom": -33}, "notes_on_the_results": {"notes": ["No moments survive from a start with parallel spins.", "Its electrons could fill whole bands, but these overlap the next by at least 0.75 eV."]}, "run_times": {"relaxation_and_ground_state": ["The learned potential PET-MAD, first guess at the structure, which DFT may not use (5 atoms): 13 s on 4 vCPUs (AMD EPYC).", "r²SCAN single point, 4 runs (5 atoms): from 5 s (288 k-points, light settings) to 10 s (864 k-points) on 4 vCPUs (AMD EPYC), summing to 31 s.", "r²SCAN relaxation (5 atoms, 400 k-points, 5 steps): 11 s on 4 vCPUs (AMD EPYC).", "r²SCAN single point with band energies, 3 runs (5 atoms, 512 k-points): from 7 s (bands at 38 k-points) to 12 s (bands at 184 k-points) on 4 vCPUs (AMD EPYC), summing to 26 s.", "r²SCAN single point with band energies (5 atoms, 512 k-points, bands at 627 k-points): 12 s on 16 vCPUs (AMD EPYC).", "Together these used 8.6 vCPU-minutes."]}}